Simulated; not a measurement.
{"formula": "Ca2MgPd4Sb3", "space_group": "P-4m2", "property": "relaxed structure and formation energy", "method": {"name": "r²SCAN", "program": "dft", "known_error": "On compounds other than oxides and halides in our tests, it missed measured formation enthalpies by 0.06 eV per atom and volumes by 1.6% on average. Its competing phases and elements may have used any of our builds. Put on one zero, their energies agreed within 0.13 meV per atom in nine of ten, but about one magnetic run in fifty ended in another state."}, "notes": ["A learned potential took the relaxation's first steps, and DFT finished it. No distortion of lower symmetry was looked for, except any that an order of spins or orbitals brings, so the crystal may be unstable against one.", "The values with spin–orbit coupling rest on a further run, with no atom moved. All the others leave it out.", "The hull is built from a list of measured and predicted phases of these elements, in the same method. Most of those were relaxed by a learned potential and then loosely by DFT, which in a few left the potential's cell as it was.", "In our tests the cohesive energies of 22 transition metals missed by 0.4 eV per atom on average, and a compound carries its elements' errors in proportion.", "The states at the Fermi level are averaged over about 0.1 eV.", "A label such as Pd1 counts that element's sites, in the structure's order.", "Our list of phases has no other structure of this formula, so none was compared."], "values": {"formation_energy_eV_per_atom": -0.813, "energy_above_hull_meV_per_atom": 46, "cohesive_energy_eV_per_atom": 3.8, "band_gap_eV": 0.0, "states_at_fermi_level_per_eV_per_atom": 0.42, "unenhanced_sommerfeld_coefficient_mJ_per_K2_per_mol_of_atoms": 0.99, "density_g_per_cm3": 6.82, "volume_Å3_per_atom": 21.81, "magnetic_order": "none", "formation_energy_with_spin_orbit_eV_per_atom": -0.808, "band_gap_with_spin_orbit_eV": 0.0, "states_at_fermi_level_with_spin_orbit_per_eV_per_atom": 0.42, "dimensions_of_bonding": 3, "is_polar": false, "nearest_neighbours_Å": {"Pd–Sb": 2.57, "Mg–Pd": 2.67, "Ca–Sb": 3.33}, "neighbours": {"Ca": "6 Sb (4 at 3.33 and 2 at 3.67 Å), 8 Pd at 3.44 Å and 2 Mg at 3.67 Å [1 more Sb at 4.12 Å]", "Mg": "4 Pd at 2.67 Å, 4 Sb at 3.13 Å and 4 Ca at 3.67 Å [distorted cuboctahedron]", "Pd1 and Pd2": "4 Sb at 2.67 Å, 4 Pd at 3.13 Å and 4 Ca at 3.44 Å", "Pd3": "3 Sb (1 at 2.57 and 2 at 2.67 Å), 2 Mg at 2.67 Å and 4 Ca at 3.44 Å", "Sb1": "4 Pd at 2.67 Å, 4 Mg at 3.13 Å and 4 Ca at 3.67 Å [distorted cuboctahedron]", "Sb2": "5 Pd (1 at 2.57 and 4 at 2.67 Å) and 4 Ca at 3.33 Å"}, "lowest_mixture_of_other_formulas": [{"formula": "CaPdSb", "space_group": "Pnma", "share_of_atoms": 0.54, "formation_energy_eV_per_atom": -1.014, "structure_is_from": "the Materials Project"}, {"formula": "MgPdSb", "space_group": "F-43m", "share_of_atoms": 0.18, "formation_energy_eV_per_atom": -0.668, "structure_is_from": "the Materials Project"}, {"formula": "Mg2Pd5Sb", "space_group": "Pbam", "share_of_atoms": 0.16, "formation_energy_eV_per_atom": -0.639, "structure_is_from": "Alexandria"}, {"formula": "CaPd3Sb2", "space_group": "C2/m", "share_of_atoms": 0.12, "formation_energy_eV_per_atom": -0.744, "structure_is_from": "Alexandria"}], "energy_above_that_mixture_meV_per_atom": 46}, "structure": {"cell": {"a": 4.429, "c": 11.118}, "sites": [["Ca", "2g", 0, 0.5, 0.2634], ["Mg", "1a", 0, 0, 0], ["Pd", "1c", 0.5, 0.5, 0.5], ["Pd", "1d", 0, 0, 0.5], ["Pd", "2g", 0, 0.5, 0.8656], ["Sb", "1b", 0.5, 0.5, 0], ["Sb", "2g", 0, 0.5, 0.6342]], "relaxed_in": "r²SCAN", "before_relaxation": {"source": "a calculated one from the Alexandria database", "space_group": "P-4m2", "cell": {"a": 4.493, "c": 11.039}, "sites": [["Ca", "2g", 0, 0.5, 0.2647], ["Mg", "1a", 0, 0, 0], ["Pd", "1c", 0.5, 0.5, 0.5], ["Pd", "1d", 0, 0, 0.5], ["Pd", "2g", 0, 0.5, 0.8675], ["Sb", "1b", 0.5, 0.5, 0], ["Sb", "2g", 0, 0.5, 0.6332]]}}, "notes_on_the_results": {"notes": ["The formation energy is relative to fcc Ca, hcp Mg, fcc Pd (ferromagnetic in r²SCAN, unlike the real metal; the moments lower that metal by about 10 meV per Pd atom) and rhombohedral Sb.", "No lower state came from starting with parallel or opposed spins."]}, "run_times": {"relaxation_and_ground_state": ["The learned potential PET-MAD, first guess at the structure, which DFT may not use (10 atoms): 13 s on 4 vCPUs (AMD EPYC).", "r²SCAN single point, 8 runs: from 11 s (10 atoms, 144 k-points, light settings) to 49 s (20 atoms, 72 k-points, spin-polarised, light settings) on 4 vCPUs (AMD EPYC), summing to 3.1 min.", "r²SCAN single point, 2 runs (20 atoms, 72 k-points, spin-polarised, light settings): 20 to 77 s each on 16 vCPUs.", "r²SCAN relaxation (10 atoms, 196 k-points, 5 steps): 11 s on 16 vCPUs (AMD EPYC).", "r²SCAN single point with band energies (10 atoms, 196 k-points, bands at 121 k-points): 15 s on 16 vCPUs (AMD EPYC).", "r²SCAN single point with density of states (10 atoms, 147 k-points, 1,176-point k-mesh for the density of states): 15 s on 16 vCPUs (AMD EPYC).", "r²SCAN+SOC single point with density of states (10 atoms, 147 k-points, 1,176-point k-mesh for the density of states): 51 s on 16 vCPUs (Intel Xeon).", "Together these used 64 vCPU-minutes."]}}